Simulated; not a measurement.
{"formula": "NbAgGa2", "space_group": "P4/mmm", "property": "plasma frequency and Fermi velocity", "method": {"name": "r²SCAN", "program": "The DFT code and BoltzTraP2 26.3.1", "known_error": "In our tests on 28 metals, its plasma frequencies missed the measured ones by 13% in the median and were mostly too high, most of all in the magnets Fe and FeSn, at 1.7 and 2.6 times the measured."}, "notes": ["BoltzTraP2 interpolated the bands from 702 irreducible k-points. The sums over the Fermi surface are at 300 K, without spin–orbit coupling. The plasma frequency is Drude's, unscreened. All electrons are taken to have one mean free path λ, which isn't calculated. Correlations that make electrons heavier are left out."], "structure": {"cell": {"a": 4.136, "c": 3.781}, "sites": [["Nb", "1a", 0, 0, 0], ["Ag", "1c", 0.5, 0.5, 0], ["Ga", "2e", 0, 0.5, 0.5]], "relaxed_in": "r²SCAN", "starting_structure": "a calculated one from the Alexandria database"}, "values": {"plasma_frequency_eV": 5.0, "rms_fermi_velocity_1e5_m_per_s": 8.43, "resistivity_times_mean_free_path_1e-16_ohm_m2": 17.6, "lowest_plasma_frequency_eV": 4.89, "highest_plasma_frequency_eV": 5.21, "resistivity_times_mean_free_path_along_best_axis_1e-16_ohm_m2": 15.9, "resistivity_times_mean_free_path_along_worst_axis_1e-16_ohm_m2": 18.6}, "ground_state": {"method": "r²SCAN", "program": "dft", "energy_above_hull_meV_per_atom": 101, "magnetic_order": "none"}, "notes_on_the_results": {"notes": ["The plasma frequency is 4.89 eV in the ab plane and 5.21 along c, with a root mean square of 5.00. On their own k-mesh, these sums have 0.22 states per eV and atom at the Fermi level.", "The resistivity times λ is 18.6 × 10⁻¹⁶ Ω m² in the ab plane and 15.9 along c, with a harmonic mean of 17.6."]}, "run_times": {"this_property": ["r²SCAN single point with band energies, 5 runs (4 atoms, 686 k-points): from 6 s (bands at 120 k-points) to 14 s (bands at 273 k-points) on 4 vCPUs, summing to 53 s.", "BoltzTraP2, band interpolation and Boltzmann transport, 3 runs (4 atoms, 3 bands): from 10 s (273 irreducible k-points) to 13 s (702 irreducible k-points) on 4 vCPUs (AMD EPYC), summing to 34 s.", "Together these used 5.8 vCPU-minutes."]}}